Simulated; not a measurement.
{"series": "on hydroxylated α-Al₂O₃(0001), with 15.3 bridging OH per nm²: a precursor of Al binds at O–H and loses H as H₂", "what_changes": "the rest of the precursor", "about": "These values are gathered from the members' own records, and the series may have further members that aren't given here. A pair of members is compared in the methods that have both. The methods disagree on it if two put it in opposite orders, each by more than any stated margin, and it's otherwise too close to tell if one is within that margin. Signs are counted likewise. A percentage is null where the mean size is within the margin. Agreement between methods doesn't show that they're right.", "quantities": [{"quantity": "the barrier from the lowest earlier minimum on the surface to the saddle, in eV", "methods_and_checks": ["Plane-wave PAW DFT on slabs in VASP 6.6.1, with no zero-point terms. A learned potential proposed the structures, r²SCAN+rVV10 converged them, and any other method is a single point on those. This sort of step missed our check against measurements. Against 4 measured apparent activation energies, of silanes with silica's OH and of water with Al–CH₃, with zero-point terms added, r²SCAN+rVV10 was off by 0.27 eV on average (31% of their mean size), and too low in 2. On the same structures the error was 0.26 eV (30%) in HSE06-D3(BJ), 0.28 eV (33%) in rev-vdW-DF2, 0.48 eV (56%) in RPBE. Of 5 differences over 0.3 eV between those cases, r²SCAN+rVV10 had the right sign in 3, and was off by 0.45 eV (55%) on average. One reference was measured in supercritical CO₂, and one is our slope through two measured rates. No barrier of a metal precursor, or on a nitride, was checked. As a rough test of energies, one molecule's ligand exchanges in r²SCAN+rVV10 released this share of a whole cycle's measured heat, which includes the film's condensation: 72% for Al₂O₃. These checks, and any counts of repeated searches, are from calculations in our DFT code, another code. On our DFT code's structures for 81 cases, VASP's barriers and energies differed from that code's by a mean 0.016 eV in r²SCAN+rVV10 (1.4% of their mean size), by 0.009 eV or less in HSE06-D3(BJ) and RPBE (under 1%), and by 0.031 eV in rev-vdW-DF2 (3%). In the 38 quickest of 64 cases that were repeated whole, r²SCAN+rVV10's values differed by a median 0.013 eV (1%). But three of those searches ended with another path or site, and had values up to fourfold, or 1.5 eV, apart. RPBE has no dispersion term, so can put a state that dispersion binds, as it does a large adsorbed molecule, far too high. The methods' agreement is therefore also counted without it."], "members": [{"member": "AlHMe₂ monomer", "note": "Its own record lists a doubt.", "r²SCAN+rVV10": 0.42, "HSE06-D3(BJ)": 0.47, "rev-vdW-DF2": 0.39, "RPBE": 0.43}, {"member": "AlH₃(NMe₃)", "note": "Its own record lists a doubt.", "r²SCAN+rVV10": 0.69, "HSE06-D3(BJ)": 0.77, "rev-vdW-DF2": 0.66, "RPBE": 0.72}], "agreement": {"margin": 0.03, "all methods but RPBE": {"on_each_member's_sign": {"agree": 2, "disagree": 0}, "on_each_pair's_order": {"agree": 1, "disagree": 0}}, "all methods": {"on_each_member's_sign": {"agree": 2, "disagree": 0}, "on_each_pair's_order": {"agree": 1, "disagree": 0}}, "HSE06-D3(BJ) against r²SCAN+rVV10": {"on_each_member's_sign": {"agree": 2, "disagree": 0}, "on_each_pair's_order": {"agree": 1, "disagree": 0}, "mean_difference": 0.065, "mean_absolute_difference_as_percent_of_the_mean_size": 11.7, "mean_absolute_difference_in_changes_between_members_as_percent_of_their_mean_size": 11.1}, "rev-vdW-DF2 against r²SCAN+rVV10": {"on_each_member's_sign": {"agree": 2, "disagree": 0}, "on_each_pair's_order": {"agree": 1, "disagree": 0}, "mean_difference": -0.03, "mean_absolute_difference_as_percent_of_the_mean_size": 5.4, "mean_absolute_difference_in_changes_between_members_as_percent_of_their_mean_size": 0.0}, "RPBE against r²SCAN+rVV10": {"on_each_member's_sign": {"agree": 2, "disagree": 0}, "on_each_pair's_order": {"agree": 1, "disagree": 0}, "mean_difference": 0.02, "mean_absolute_difference_as_percent_of_the_mean_size": 3.6, "mean_absolute_difference_in_changes_between_members_as_percent_of_their_mean_size": 7.4}}}, {"quantity": "the largest rise on the whole way from the reactants to the products, any desorption included, in eV", "methods_and_checks": ["Plane-wave PAW DFT on slabs in VASP 6.6.1, with no zero-point terms. A learned potential proposed the structures, r²SCAN+rVV10 converged them, and any other method is a single point on those. This sort of step missed our check against measurements. Against 4 measured apparent activation energies, of silanes with silica's OH and of water with Al–CH₃, with zero-point terms added, r²SCAN+rVV10 was off by 0.27 eV on average (31% of their mean size), and too low in 2. On the same structures the error was 0.26 eV (30%) in HSE06-D3(BJ), 0.28 eV (33%) in rev-vdW-DF2, 0.48 eV (56%) in RPBE. Of 5 differences over 0.3 eV between those cases, r²SCAN+rVV10 had the right sign in 3, and was off by 0.45 eV (55%) on average. One reference was measured in supercritical CO₂, and one is our slope through two measured rates. No barrier of a metal precursor, or on a nitride, was checked. As a rough test of energies, one molecule's ligand exchanges in r²SCAN+rVV10 released this share of a whole cycle's measured heat, which includes the film's condensation: 72% for Al₂O₃. These checks, and any counts of repeated searches, are from calculations in our DFT code, another code. On our DFT code's structures for 81 cases, VASP's barriers and energies differed from that code's by a mean 0.016 eV in r²SCAN+rVV10 (1.4% of their mean size), by 0.009 eV or less in HSE06-D3(BJ) and RPBE (under 1%), and by 0.031 eV in rev-vdW-DF2 (3%). In the 38 quickest of 64 cases that were repeated whole, r²SCAN+rVV10's values differed by a median 0.013 eV (1%). But three of those searches ended with another path or site, and had values up to fourfold, or 1.5 eV, apart. RPBE has no dispersion term, so can put a state that dispersion binds, as it does a large adsorbed molecule, far too high. The methods' agreement is therefore also counted without it."], "members": [{"member": "AlHMe₂ monomer", "note": "Its own record lists a doubt.", "r²SCAN+rVV10": 0.42, "HSE06-D3(BJ)": 0.47, "rev-vdW-DF2": 0.39, "RPBE": 0.43}, {"member": "AlH₃(NMe₃)", "note": "Its own record lists a doubt.", "r²SCAN+rVV10": 0.69, "HSE06-D3(BJ)": 0.77, "rev-vdW-DF2": 0.66, "RPBE": 0.72}], "agreement": {"margin": 0.03, "all methods but RPBE": {"on_each_member's_sign": {"agree": 2, "disagree": 0}, "on_each_pair's_order": {"agree": 1, "disagree": 0}}, "all methods": {"on_each_member's_sign": {"agree": 2, "disagree": 0}, "on_each_pair's_order": {"agree": 1, "disagree": 0}}, "HSE06-D3(BJ) against r²SCAN+rVV10": {"on_each_member's_sign": {"agree": 2, "disagree": 0}, "on_each_pair's_order": {"agree": 1, "disagree": 0}, "mean_difference": 0.065, "mean_absolute_difference_as_percent_of_the_mean_size": 11.7, "mean_absolute_difference_in_changes_between_members_as_percent_of_their_mean_size": 11.1}, "rev-vdW-DF2 against r²SCAN+rVV10": {"on_each_member's_sign": {"agree": 2, "disagree": 0}, "on_each_pair's_order": {"agree": 1, "disagree": 0}, "mean_difference": -0.03, "mean_absolute_difference_as_percent_of_the_mean_size": 5.4, "mean_absolute_difference_in_changes_between_members_as_percent_of_their_mean_size": 0.0}, "RPBE against r²SCAN+rVV10": {"on_each_member's_sign": {"agree": 2, "disagree": 0}, "on_each_pair's_order": {"agree": 1, "disagree": 0}, "mean_difference": 0.02, "mean_absolute_difference_as_percent_of_the_mean_size": 3.6, "mean_absolute_difference_in_changes_between_members_as_percent_of_their_mean_size": 7.4}}}, {"quantity": "the saddle's energy from the gas, in eV", "methods_and_checks": ["Plane-wave PAW DFT on slabs in VASP 6.6.1, with no zero-point terms. A learned potential proposed the structures, r²SCAN+rVV10 converged them, and any other method is a single point on those. This sort of step missed our check against measurements. Against 4 measured apparent activation energies, of silanes with silica's OH and of water with Al–CH₃, with zero-point terms added, r²SCAN+rVV10 was off by 0.27 eV on average (31% of their mean size), and too low in 2. On the same structures the error was 0.26 eV (30%) in HSE06-D3(BJ), 0.28 eV (33%) in rev-vdW-DF2, 0.48 eV (56%) in RPBE. Of 5 differences over 0.3 eV between those cases, r²SCAN+rVV10 had the right sign in 3, and was off by 0.45 eV (55%) on average. One reference was measured in supercritical CO₂, and one is our slope through two measured rates. No barrier of a metal precursor, or on a nitride, was checked. As a rough test of energies, one molecule's ligand exchanges in r²SCAN+rVV10 released this share of a whole cycle's measured heat, which includes the film's condensation: 72% for Al₂O₃. These checks, and any counts of repeated searches, are from calculations in our DFT code, another code. On our DFT code's structures for 81 cases, VASP's barriers and energies differed from that code's by a mean 0.016 eV in r²SCAN+rVV10 (1.4% of their mean size), by 0.009 eV or less in HSE06-D3(BJ) and RPBE (under 1%), and by 0.031 eV in rev-vdW-DF2 (3%). In the 38 quickest of 64 cases that were repeated whole, r²SCAN+rVV10's values differed by a median 0.013 eV (1%). But three of those searches ended with another path or site, and had values up to fourfold, or 1.5 eV, apart. RPBE has no dispersion term, so can put a state that dispersion binds, as it does a large adsorbed molecule, far too high. The methods' agreement is therefore also counted without it."], "members": [{"member": "AlHMe₂ monomer", "note": "Its own record lists a doubt.", "r²SCAN+rVV10": -1.5, "HSE06-D3(BJ)": -1.48, "rev-vdW-DF2": -1.32, "RPBE": -0.29}, {"member": "AlH₃(NMe₃)", "note": "Its own record lists a doubt.", "r²SCAN+rVV10": -0.48, "HSE06-D3(BJ)": -0.48, "rev-vdW-DF2": -0.43, "RPBE": 0.5}], "agreement": {"margin": 0.03, "all methods but RPBE": {"on_each_member's_sign": {"agree": 2, "disagree": 0}, "on_each_pair's_order": {"agree": 1, "disagree": 0}}, "all methods": {"on_each_member's_sign": {"agree": 1, "disagree": 1}, "on_each_pair's_order": {"agree": 1, "disagree": 0}}, "HSE06-D3(BJ) against r²SCAN+rVV10": {"on_each_member's_sign": {"agree": 2, "disagree": 0}, "on_each_pair's_order": {"agree": 1, "disagree": 0}, "mean_difference": 0.01, "mean_absolute_difference_as_percent_of_the_mean_size": 1.0, "mean_absolute_difference_in_changes_between_members_as_percent_of_their_mean_size": 2.0}, "rev-vdW-DF2 against r²SCAN+rVV10": {"on_each_member's_sign": {"agree": 2, "disagree": 0}, "on_each_pair's_order": {"agree": 1, "disagree": 0}, "mean_difference": 0.115, "mean_absolute_difference_as_percent_of_the_mean_size": 11.6, "mean_absolute_difference_in_changes_between_members_as_percent_of_their_mean_size": 12.7}, "RPBE against r²SCAN+rVV10": {"on_each_member's_sign": {"agree": 1, "disagree": 1}, "on_each_pair's_order": {"agree": 1, "disagree": 0}, "mean_difference": 1.09, "mean_absolute_difference_as_percent_of_the_mean_size": 110.6, "mean_absolute_difference_in_changes_between_members_as_percent_of_their_mean_size": 22.5}}}, {"quantity": "the adsorption energy, in eV", "methods_and_checks": ["Plane-wave PAW DFT on slabs in VASP 6.6.1, with no zero-point terms. A learned potential proposed the structures, r²SCAN+rVV10 converged them, and any other method is a single point on those. This sort of step missed our check against measurements. Against 4 measured apparent activation energies, of silanes with silica's OH and of water with Al–CH₃, with zero-point terms added, r²SCAN+rVV10 was off by 0.27 eV on average (31% of their mean size), and too low in 2. On the same structures the error was 0.26 eV (30%) in HSE06-D3(BJ), 0.28 eV (33%) in rev-vdW-DF2, 0.48 eV (56%) in RPBE. Of 5 differences over 0.3 eV between those cases, r²SCAN+rVV10 had the right sign in 3, and was off by 0.45 eV (55%) on average. One reference was measured in supercritical CO₂, and one is our slope through two measured rates. No barrier of a metal precursor, or on a nitride, was checked. As a rough test of energies, one molecule's ligand exchanges in r²SCAN+rVV10 released this share of a whole cycle's measured heat, which includes the film's condensation: 72% for Al₂O₃. These checks, and any counts of repeated searches, are from calculations in our DFT code, another code. On our DFT code's structures for 81 cases, VASP's barriers and energies differed from that code's by a mean 0.016 eV in r²SCAN+rVV10 (1.4% of their mean size), by 0.009 eV or less in HSE06-D3(BJ) and RPBE (under 1%), and by 0.031 eV in rev-vdW-DF2 (3%). In the 38 quickest of 64 cases that were repeated whole, r²SCAN+rVV10's values differed by a median 0.013 eV (1%). But three of those searches ended with another path or site, and had values up to fourfold, or 1.5 eV, apart. RPBE has no dispersion term, so can put a state that dispersion binds, as it does a large adsorbed molecule, far too high. The methods' agreement is therefore also counted without it."], "members": [{"member": "AlHMe₂ monomer", "note": "Its own record lists a doubt.", "r²SCAN+rVV10": -1.92, "HSE06-D3(BJ)": -1.95, "rev-vdW-DF2": -1.72, "RPBE": -0.73}, {"member": "AlH₃(NMe₃)", "note": "Its own record lists a doubt.", "r²SCAN+rVV10": -1.17, "HSE06-D3(BJ)": -1.25, "rev-vdW-DF2": -1.08, "RPBE": -0.22}], "agreement": {"margin": 0.03, "all methods but RPBE": {"on_each_member's_sign": {"agree": 2, "disagree": 0}, "on_each_pair's_order": {"agree": 1, "disagree": 0}}, "all methods": {"on_each_member's_sign": {"agree": 2, "disagree": 0}, "on_each_pair's_order": {"agree": 1, "disagree": 0}}, "HSE06-D3(BJ) against r²SCAN+rVV10": {"on_each_member's_sign": {"agree": 2, "disagree": 0}, "on_each_pair's_order": {"agree": 1, "disagree": 0}, "mean_difference": -0.055, "mean_absolute_difference_as_percent_of_the_mean_size": 3.6, "mean_absolute_difference_in_changes_between_members_as_percent_of_their_mean_size": 6.7}, "rev-vdW-DF2 against r²SCAN+rVV10": {"on_each_member's_sign": {"agree": 2, "disagree": 0}, "on_each_pair's_order": {"agree": 1, "disagree": 0}, "mean_difference": 0.145, "mean_absolute_difference_as_percent_of_the_mean_size": 9.4, "mean_absolute_difference_in_changes_between_members_as_percent_of_their_mean_size": 14.7}, "RPBE against r²SCAN+rVV10": {"on_each_member's_sign": {"agree": 2, "disagree": 0}, "on_each_pair's_order": {"agree": 1, "disagree": 0}, "mean_difference": 1.07, "mean_absolute_difference_as_percent_of_the_mean_size": 69.3, "mean_absolute_difference_in_changes_between_members_as_percent_of_their_mean_size": 32.0}}}, {"quantity": "the reaction energy, in eV", "methods_and_checks": ["Plane-wave PAW DFT on slabs in VASP 6.6.1, with no zero-point terms. A learned potential proposed the structures, r²SCAN+rVV10 converged them, and any other method is a single point on those. This sort of step missed our check against measurements. Against 4 measured apparent activation energies, of silanes with silica's OH and of water with Al–CH₃, with zero-point terms added, r²SCAN+rVV10 was off by 0.27 eV on average (31% of their mean size), and too low in 2. On the same structures the error was 0.26 eV (30%) in HSE06-D3(BJ), 0.28 eV (33%) in rev-vdW-DF2, 0.48 eV (56%) in RPBE. Of 5 differences over 0.3 eV between those cases, r²SCAN+rVV10 had the right sign in 3, and was off by 0.45 eV (55%) on average. One reference was measured in supercritical CO₂, and one is our slope through two measured rates. No barrier of a metal precursor, or on a nitride, was checked. As a rough test of energies, one molecule's ligand exchanges in r²SCAN+rVV10 released this share of a whole cycle's measured heat, which includes the film's condensation: 72% for Al₂O₃. These checks, and any counts of repeated searches, are from calculations in our DFT code, another code. On our DFT code's structures for 81 cases, VASP's barriers and energies differed from that code's by a mean 0.016 eV in r²SCAN+rVV10 (1.4% of their mean size), by 0.009 eV or less in HSE06-D3(BJ) and RPBE (under 1%), and by 0.031 eV in rev-vdW-DF2 (3%). In the 38 quickest of 64 cases that were repeated whole, r²SCAN+rVV10's values differed by a median 0.013 eV (1%). But three of those searches ended with another path or site, and had values up to fourfold, or 1.5 eV, apart. RPBE has no dispersion term, so can put a state that dispersion binds, as it does a large adsorbed molecule, far too high. The methods' agreement is therefore also counted without it."], "members": [{"member": "AlHMe₂ monomer", "note": "Its own record lists a doubt.", "r²SCAN+rVV10": -2.47, "HSE06-D3(BJ)": -2.45, "rev-vdW-DF2": -2.29, "RPBE": -1.43}, {"member": "AlH₃(NMe₃)", "note": "Its own record lists a doubt.", "r²SCAN+rVV10": -1.87, "HSE06-D3(BJ)": -1.88, "rev-vdW-DF2": -1.78, "RPBE": -0.7}], "agreement": {"margin": 0.03, "all methods but RPBE": {"on_each_member's_sign": {"agree": 2, "disagree": 0}, "on_each_pair's_order": {"agree": 1, "disagree": 0}}, "all methods": {"on_each_member's_sign": {"agree": 2, "disagree": 0}, "on_each_pair's_order": {"agree": 1, "disagree": 0}}, "HSE06-D3(BJ) against r²SCAN+rVV10": {"on_each_member's_sign": {"agree": 2, "disagree": 0}, "on_each_pair's_order": {"agree": 1, "disagree": 0}, "mean_difference": 0.005, "mean_absolute_difference_as_percent_of_the_mean_size": 0.7, "mean_absolute_difference_in_changes_between_members_as_percent_of_their_mean_size": 5.0}, "rev-vdW-DF2 against r²SCAN+rVV10": {"on_each_member's_sign": {"agree": 2, "disagree": 0}, "on_each_pair's_order": {"agree": 1, "disagree": 0}, "mean_difference": 0.135, "mean_absolute_difference_as_percent_of_the_mean_size": 6.2, "mean_absolute_difference_in_changes_between_members_as_percent_of_their_mean_size": 15.0}, "RPBE against r²SCAN+rVV10": {"on_each_member's_sign": {"agree": 2, "disagree": 0}, "on_each_pair's_order": {"agree": 1, "disagree": 0}, "mean_difference": 1.11, "mean_absolute_difference_as_percent_of_the_mean_size": 50.9, "mean_absolute_difference_in_changes_between_members_as_percent_of_their_mean_size": 21.7}}}]}